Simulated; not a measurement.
{"formula": "MnAg3Zn12", "space_group": "P4/mmm", "property": "magnetic ground state among collinear orders", "method": {"name": "r²SCAN", "program": "dft", "known_error": "On metals of V to Ni other than oxides and halides in our tests, it told rightly whether a magnet has a net moment or is an antiferromagnet in 82 of 96, made strong magnets' net moments 14% too large on average, and gave moments to 13 of 22 that have no magnetic order. Its competing phases and elements may have used any of our builds. Put on one zero, their energies agreed within 0.13 meV per atom in nine of ten, but about one magnetic run in fifty ended in another state."}, "notes": ["The moments are spins alone, and a site's is that within a sphere whose radius is about 0.4 of its atom's shortest bond.", "A label such as Zn1 counts that element's sites, in the structure's order.", "Plain r²SCAN's moments in the antiferromagnetic metals that we tested were about right where the measured ones are large, but 1 to 2 μB too high where those are about 2 μB or less. Plain r²SCAN also gives moments, small or large, to many metals that have no magnetic order."], "caution": "Some of these results are doubtful; see the notes after them.", "values": {"magnetic_order": "antiferromagnetic", "kind_of_order_is_decided_in_this_method": true, "net_moment_μB_per_formula_unit": 0.0, "site_moments_μB": {"Mn": [3.56, -3.56], "Zn1": [0.08, -0.08], "Zn4": [0.05, -0.05]}, "list_of_orders": [{"order": "the ground state's order (spins opposed in none of the Mn–Mn pairs at 3.94 Å and all at 14.98 Å)", "energy_meV_per_magnetic_atom": -11.4}, {"order": "parallel spins", "energy_meV_per_magnetic_atom": 0}, {"order": "spins opposed in all of the Mn–Mn pairs at 3.94 Å and none at 14.98 Å", "energy_meV_per_magnetic_atom": 33}, {"order": "spins opposed in all of the Mn–Mn pairs at 3.94 Å and all at 14.98 Å", "energy_meV_per_magnetic_atom": 45}]}, "structure": {"cell": {"a": 3.892, "c": 15.38}, "sites": [["Mn", "1a", 0, 0, 0], ["Ag", "1b", 0, 0, 0.5], ["Ag", "2g", 0, 0, 0.2456], ["Zn", "1c", 0.5, 0.5, 0], ["Zn", "1d", 0.5, 0.5, 0.5], ["Zn", "2h", 0.5, 0.5, 0.2488], ["Zn", "4i", 0, 0.5, 0.1198], ["Zn", "4i", 0, 0.5, 0.3732]], "relaxed_in": "r²SCAN", "starting_structure": "a calculated one from the Alexandria database"}, "ground_state": {"method": "r²SCAN", "program": "dft", "energy_above_hull_meV_per_atom": 33}, "notes_on_the_results": {"notes": ["By their coarse meshes of k-points, the list's energies can be several meV off.", "Spins are parallel out to 14.03 Å, and opposed in all of the Mn–Mn pairs at 15.38 Å and in none at 15.57 Å. The spins form alternating (001) layers, 15.4 Å apart.", "This is the lowest state found from six collinear starts. The list's distances and energies, per Mn, are from rougher runs with fewer k-points, on the structure to which parallel spins first relaxed. With the two compared states relaxed and with the full k-points, this state lies 12.0 meV per Mn below parallel spins. The list leaves out further states, from +58 up."]}}